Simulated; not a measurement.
{"material": "rutile TiO₂ with 2 Sc for Ti and 1 O vacancy in 8 formula units, in the lowest arrangement found, as a (001) film at 0% biaxial strain", "wanted": "its permittivity, soft modes and gap, as a capacitor's dielectric", "series": ["rutile TiO₂ with 2 M for Ti and 1 O vacancy in 8 formula units, in the lowest arrangement found, as a (001) film at 0% biaxial strain: M changes", "rutile TiO₂ with 2 Sc for Ti and 1 O vacancy in 8 formula units, in the lowest arrangement found, as a (hkl) film at 0% biaxial strain: the film's plane changes", "rutile TiO₂ with 2 Sc for Ti and 1 O vacancy in 8 formula units, in the lowest arrangement found, as a (001) film under biaxial strain: the strain changes"], "method": "Plane-wave PAW DFT in VASP 6.6.1 (a patched build, r10), at 0 K and without spin, in a neutral periodic cell, Ti₆Sc₂O₁₅. It has a cutoff of 600 eV, mostly the GW potentials, a correction for Pulay stress, and 16 k-points, moved a quarter of a step off Γ. The learned potential PET-MAD relaxed all 16 distinct arrangements of the added and missing atoms, and the film keeps the stress-free cell's. It then searched for distortions from 33 shaken starts, and PBEsol relaxed its lowest minimum. The arrangements had two searches, of which the second and longer favoured symmetric ones, and replaced the first only if PBEsol put it 3 meV per formula unit lower. As the cell repeats, its added Sc atoms form endless sheets of sites under 4.7 Å apart. Each functional relaxed the atoms and the lattice itself, and went on downhill wherever a vibration at Γ was unstable, alone or with a strain, whose stiffness was taken from the learned potential. So only distortions with this cell's period were tried. The film is a bulk cell with no surfaces, which can stretch and shear out of its plane. Its strain is counted from the stress-free cell's lattice in the same functional, with the shear that its dopants' order gives it, and is positive in tension. Force constants are by central differences: along all 66 directions in PBEsol, and along the soft and polar ones (11 in r²SCAN+rVV10 and 13 in the LDA) in the others, with PBEsol's between the rest. Optical permittivities and Born charges are by perturbation theory, which VASP doesn't have for meta-GGAs. So each permittivity that is labelled r²SCAN+rVV10 has that functional's structure and forces, but PBEsol's optical part and Born charges on that structure. For fields of 1 MV/cm, the atoms are relaxed at fixed strain under the field's forces on their zero-field Born charges, with the symmetry that the field leaves. Gaps are on a finer mesh through Γ. A hybrid's is for the r²SCAN+rVV10 structure, as PBEsol's gap there plus the hybrid's change from it on a coarse mesh. The dielectric-dependent hybrid is PBE0 with its share of exact exchange set to 1 over PBEsol's mean optical permittivity there.", "definitions": "Permittivities are relative and at fixed strain, for one domain with classical ions at 0 K, and have no part from moving walls, hopping defects or carriers. a, b and c are the conventional axes of the ideal rutile structure, as this cell deforms them. Where it shears them, values along a, b and c are along the three perpendicular directions that lie nearest to them. A mean is a third of the trace. A numerical range is for every force constant being 0.1 eV/Å² stiffer or softer, and a permittivity is given as over a value where a direction that carries a dipole is too flat to resolve. The permittivity between two fields is the change in electric displacement over the change in field, each applied to the relaxed cell. An axis's soft mode is the lowest transverse vibration that gives at least a tenth of the ions' permittivity along it, or else the one that gives most. Where several give about a tenth, a slight change in the forces can change which that is. Even with no strain, a film's plane can split equal vibrations, and so their share. A negative frequency is an imaginary one. A polar distortion is one that allows a polarisation which the ions on their ideal sites wouldn't, and may be only a dopant's off-centring. Shifts are from the nearest ideal sites, less the anions' mean shift. Their polarisation has no part from the electrons, and includes that of the atoms that move around a dopant or vacancy, which isn't ferroelectricity. Space groups hold within 0.012 Å, and coordinations are Hoppe's effective ones. A cell's framework is the bonds of the cations on Ti's sites, up to 1.3 times each one's mean length. The cell counts as its phase while it keeps most of the ideal framework's bonds, gains few others, and keeps roughly its shape, so it may be tilted, distorted, or rebuilt around a dopant.", "known_errors": ["Against measurements, where the first method is judged by marks that were set beforehand. In these checks alone, a cell with any polar distortion counts as having a 1/ε of 0, since none of the measured crystals is ferroelectric.", "1/ε of rutile, anatase, SnO₂ and GeO₂ at room temperature, in r²SCAN+rVV10, PBEsol and the LDA: 7 values are off by a mean 27%, 31% and 21%, or with signs −23%, −31% and −19% (mark 20%). That misses.", "1/ε of rutile, titanates and BaZrO₃ under 50 K, in r²SCAN+rVV10, PBEsol and the LDA: 6 values are off by a mean 32%, 49% and 31%, or with signs −27%, −49% and −2.7% (mark 20%). That misses.", "1/ε between undoped oxides or their axes, in r²SCAN+rVV10, PBEsol and the LDA: 20 changes are off by 23%, 24% and 26% of their mean size (mark 50%); the sign is right in 20, 20 and 20 of 20 (mark 80%). That passes. Scored again afterwards, with each polar cell's own permittivity: 20 changes are off by 24%, 26% and 26% of their mean size; the sign is right in 20, 19 and 20 of 20.", "1/ε with doping or alloying, in rutile, perovskites and MgO, where Al in rutile has only a sign, in r²SCAN+rVV10, PBEsol and the LDA: 7 changes are off by 132%, 122% and 136% of their mean size (mark 50%); the sign is right in 8, 5 and 7 of 10 (mark 80%). That misses. Scored again afterwards, with each polar cell's own permittivity: 7 changes are off by 62%, 72% and 63% of their mean size; the sign is right in 8, 6 and 7 of 10.", "Anatase's soft mode under strain, with no measurement on strained rutile, in r²SCAN+rVV10, PBEsol and the LDA: 3 changes are off by 113%, 121% and 62% of their mean size (mark 50%); the sign is right in 3, 3 and 3 of 3 (mark 100%). That misses.", "SrTiO₃'s permittivity between ±1 MV/cm at room temperature, from a fit that is probably extrapolated, and which of two directions in rutile a field lowers more, in r²SCAN+rVV10, PBEsol and the LDA: 1 value is off by 39%, 54% and 17%, or with signs 39%, 54% and 17% (mark 30%); the sign is right in 1, 1 and 1 of 1 (mark 100%). That misses.", "Undoped oxides' soft modes at room temperature, in r²SCAN+rVV10, PBEsol and the LDA: 11 values are off by a mean 17%, 27% and 15%, or with signs −14%, −27% and −9% (mark 15%). That misses.", "Lattice constants from rutile to RuO₂, IrO₂ and SnO₂, in r²SCAN+rVV10, PBEsol and the LDA: 6 changes are off by 10%, 17% and 16% of their mean size (mark 20%); the sign is right in 6, 6 and 6 of 6 (mark 100%). That passes.", "Undoped oxides' lattice constants at room temperature, in r²SCAN+rVV10, PBEsol and the LDA: 12 values are off by a mean 0.2%, 0.3% and 1.2%, or with signs −0.2%, −0.3% and −1.2% (mark 0.5%). That passes.", "Undoped oxides' optical permittivity, which for the first method is PBEsol's on its structure, in r²SCAN+rVV10, PBEsol and the LDA: 7 values are off by a mean 15%, 16% and 15%, or with signs 15%, 16% and 15% (mark 10%). That misses.", "Undoped oxides' gaps, mostly optical ones, in HSE06, the dielectric-dependent hybrid, r²SCAN+rVV10, PBEsol and the LDA: 18 values are off by a mean 8%, 6%, 29%, 42% and 40%, or with signs −2.6%, 3.0%, −29%, −42% and −40% (mark 10%); 11 changes are off by 38%, 20%, 38%, 48% and 43% of their mean size (mark 50%); the sign is right in 10, 11, 10, 9 and 10 of 11 (mark 80%). That passes.", "Undoped rutile TiO₂ is much too soft here. Its permittivity in r²SCAN+rVV10 is about 270 along a and 440 along c, against a measured 90 and 167 at room temperature, and 115 and 251 at 4 K (Samara and Peercy). So it probably turns polar too readily with strain or dopants. In PBEsol even the stress-free crystal distorts, by its vibration at (½, ½, ¼), which the real one doesn't.", "A ferroelectric cell's permittivity is that of one frozen domain. So a dopant or strain that makes it more polar can lower it here, and yet raise it at room temperature, by bringing the Curie point nearer. No such permittivity has a check against measurements.", "A finer k-mesh moved a soft mode's force constant by up to 0.1 eV/Å² in rutile, anatase and SrTiO₃, which is about 3% of a permittivity of 100, and 30% of one of 1,000. Equivalent axes can differ by as much. Four cases were repeated whole on finer meshes, which moved their gaps by under 1%.", "In the first 63 repeats in Quantum ESPRESSO, with other potentials, PBEsol's 1/ε differed by a median 3%. Soft crystals differed more: KTaO₃'s permittivity was about 330 here and 2,500 there, and BaO's 109 and 75.", "A doped cell is one arrangement, and not an average over them. So the arrangement, and the cell's shape, can decide the sign of a change, and of a trend with the share.", "The learned potential slightly favours polar forms. Of the first 135 cells that were searched again from another seed, two ended lower, by 1 and 4 meV per formula unit. "], "static_permittivity_normal_to_the_film": {"r²SCAN+rVV10": 39.3, "PBEsol": 41.3, "LDA": 39.0}, "static_permittivity_along_a_b_c": {"r²SCAN+rVV10": [37.4, 37.4, 39.3], "PBEsol": [39.3, 39.3, 41.3], "LDA": [37.0, 37.0, 39.0]}, "mean_static_permittivity": {"r²SCAN+rVV10": 38.0, "PBEsol": 40.0, "LDA": 37.6}, "principal_static_permittivities": {"r²SCAN+rVV10": [19.1, 39.3, 55.7], "PBEsol": [19.2, 41.3, 59.4], "LDA": [20.9, 39.0, 53.0]}, "optical_permittivity_along_a_b_c": {"PBEsol on the r²SCAN+rVV10 structure": [5.77, 5.77, 6.44], "PBEsol": [5.72, 5.72, 6.42], "LDA": [5.84, 5.84, 6.52]}, "normal to the film": {"static_permittivity's_numerical_range": {"r²SCAN+rVV10": [38.8, 39.7], "PBEsol": [40.8, 41.8], "LDA": [38.6, 39.4]}, "permittivity_between_fields_of_±1_MV_per_cm": {"r²SCAN+rVV10": 39.2, "PBEsol": 41.2, "LDA": 38.8}, "polarisation_gained_in_each_field_uC_per_cm2": {"r²SCAN+rVV10": [3.38, 3.38], "PBEsol": [3.56, 3.56], "LDA": [3.35, 3.35]}, "energy_stored_in_each_field_J_per_cm3": {"r²SCAN+rVV10": [1.69, 1.69], "PBEsol": [1.77, 1.77], "LDA": [1.67, 1.67]}}, "soft_mode_along_a_b_c_per_cm": {"r²SCAN+rVV10": [223, 223, 268], "PBEsol": [216, 216, 258], "LDA": [225, 225, 275]}, "its_share_of_the_ions'_permittivity": {"r²SCAN+rVV10": [0.51, 0.51, 0.41], "PBEsol": [0.49, 0.49, 0.31], "LDA": [0.39, 0.39, 0.5]}, "the_cell's_lowest_and_highest_optical_vibration_per_cm": {"PBEsol": [110, 815]}, "gap_eV": {"r²SCAN+rVV10": 2.69, "PBEsol": 2.32, "LDA": 2.26, "HSE06": 3.93, "dielectric-dependent hybrid": 3.88}, "dielectric-dependent_hybrid's_share_of_exact_exchange": 0.167, "space_group": {"r²SCAN+rVV10": "Imm2, whose arrangement is itself polar", "PBEsol": "Imm2, whose arrangement is itself polar", "LDA": "Imm2, whose arrangement is itself polar"}, "a_b_c_A": {"r²SCAN+rVV10": [4.64, 4.64, 3.057], "PBEsol": [4.65, 4.65, 3.045], "LDA": [4.598, 4.598, 3.025]}, "angles_deg": {"r²SCAN+rVV10": [90.0, 90.0, 86.5], "PBEsol": [90.0, 90.0, 86.2], "LDA": [90.0, 90.0, 86.7]}, "volume_per_formula_unit_A3": {"r²SCAN+rVV10": 32.84, "PBEsol": 32.85, "LDA": 31.92}, "mean_polar_shift_of_Ti_along_a_b_c_A": {"r²SCAN+rVV10": [0.054, 0.054, 0.0], "PBEsol": [0.057, 0.057, 0.0], "LDA": [0.048, 0.048, 0.0]}, "polarisation_of_the_ions'_shifts_by_formal_charges_uC_per_cm2": {"r²SCAN+rVV10": 7.6, "PBEsol": 8.0, "LDA": 6.5}, "as_a_film": {"normal_along_a_b_c": [0.0, 0.0, 1.0], "mean_stress_in_the_plane_GPa": {"r²SCAN+rVV10": 0.0, "PBEsol": 0.0, "LDA": 0.0}, "energy_over_the_stress-free_cell_meV_per_formula_unit": {"r²SCAN+rVV10": 0.0, "PBEsol": 0.0, "LDA": 0.0}}, "what_explains_them_in_r²SCAN+rVV10": {"by_element": {"Ti": {"mean_bond_A": 1.913, "shortest_bond_A": 1.762, "coordination": 5.2, "largest_shift_A": 0.41, "mean_PBEsol_born_charge_along_a_b_c_e": [5.36, 5.36, 6.15]}, "Sc": {"mean_bond_A": 2.101, "shortest_bond_A": 2.078, "coordination": 6.0, "largest_shift_A": 0.1, "mean_PBEsol_born_charge_along_a_b_c_e": [4.18, 4.18, 4.96]}, "O": {"largest_shift_A": 0.16, "mean_PBEsol_born_charge_along_a_b_c_e": [-2.7, -2.7, -3.12]}}, "framework's_bonds": {"ideal": 45, "lost": 0, "new": 0}, "cations_on_the_sites_beside_each_anion_vacancy": ["Ti Ti Ti"], "valence_edge": {"over_the_mean_potential_at_the_oxygen_cores_eV": 122.56, "elements'_shares": {"O": 0.99}}, "conduction_edge": {"over_the_mean_potential_at_the_oxygen_cores_eV": 125.24, "elements'_shares": {"Ti": 0.9, "O": 0.08}}}, "changes": {"from": "rutile TiO₂ with 2 Sc for Ti and 1 O vacancy in 8 formula units, in the lowest arrangement found, stress-free", "1000 over the mean static permittivity": {"r²SCAN+rVV10": 0.0, "PBEsol": 0.0, "LDA": 0.0, "methods_agree_on_the_sign": "too close to tell"}, "the gap, in eV": {"r²SCAN+rVV10": 0.0, "PBEsol": 0.0, "LDA": 0.0, "HSE06": 0.0, "dielectric-dependent hybrid": 0.0, "methods_agree_on_the_sign": "too close to tell"}}, "r²SCAN+rVV10_structure": {"cell_A": [[4.781, 4.781, 0.0], [4.495, -4.495, 0.0], [-4.638, -0.143, -6.113]], "fractional_positions": {"Ti": "0.3671 0.8958 0.7917; 0.0754 0.6042 0.2083; 0.8797 0.3673 0.7346; 0.2819 0.2500 0.5000; 0.6451 0.1327 0.2654; 0.8089 0.7500 0.5000", "Sc": "0.9831 0.9995 0.9990; 0.4841 0.5005 0.0010", "O": "0.3719 0.1587 0.7320; 0.3719 0.5733 0.7320; 0.0769 0.7500 0.5000; 0.1399 0.3413 0.2680; 0.1399 0.9267 0.2680; 0.1708 0.4955 0.9910; 0.8579 0.0601 0.7275; 0.8579 0.6674 0.7275; 0.5563 0.2500 0.5000; 0.9424 0.2500 0.5000; 0.6305 0.4399 0.2725; 0.3066 0.0052 0.0104; 0.6798 0.0045 0.0090; 0.6305 0.8326 0.2725; 0.7963 0.4948 0.9896"}}, "run_times": ["a search with the learned potential PET-MAD, 2 runs (23 atoms): 52 to 118 s each on 16 vCPUs (AMD EPYC, Intel Xeon).", "a search with the learned potential PET-MAD (23 atoms): 119 s on 32 vCPUs (AMD EPYC).", "PBEsol relaxation in VASP, 4 runs (23 atoms): 179 to 350 s each on 16 vCPUs (AMD EPYC).", "PBEsol forces on displaced atoms in VASP, 8 runs (23 atoms): 800 to 1,298 s each on 16 vCPUs (AMD EPYC, Intel Xeon).", "r²SCAN+rVV10 relaxation in VASP, 2 runs (23 atoms): 733 to 896 s each on 16 vCPUs (AMD EPYC, Intel Xeon).", "PBEsol permittivity and Born charges by perturbation theory in VASP, 3 runs (23 atoms): 1,049 to 1,629 s each on 16 vCPUs (AMD EPYC, Intel Xeon).", "r²SCAN+rVV10 forces on displaced atoms in VASP, 8 runs (23 atoms): 752 to 1,257 s each on 16 vCPUs (AMD EPYC, Intel Xeon).", "r²SCAN+rVV10 relaxation under constant forces in VASP (23 atoms): 1,055 s on 16 vCPUs (AMD EPYC).", "r²SCAN+rVV10 levels on a fine mesh in VASP (23 atoms): 551 s on 16 vCPUs (AMD EPYC).", "PBEsol relaxation under constant forces in VASP (23 atoms): 206 s on 16 vCPUs (Intel Xeon).", "PBEsol levels on a fine mesh in VASP, 3 runs (23 atoms): 211 to 353 s each on 16 vCPUs (AMD EPYC).", "LDA relaxation in VASP, 2 runs (23 atoms): 331 to 334 s each on 16 vCPUs (AMD EPYC).", "LDA forces on displaced atoms in VASP, 4 runs (23 atoms): 285 to 1,016 s each on 16 vCPUs (AMD EPYC, Intel Xeon).", "LDA permittivity and Born charges by perturbation theory in VASP (23 atoms): 1,110 s on 16 vCPUs (Intel Xeon).", "LDA relaxation under constant forces in VASP (23 atoms): 259 s on 16 vCPUs (AMD EPYC).", "LDA levels on a fine mesh in VASP (23 atoms): 200 s on 16 vCPUs (AMD EPYC).", "HSE06 single point in VASP, 2 runs (23 atoms): 461 to 594 s each on 32 vCPUs (AMD EPYC).", "dielectric-dependent hybrid single point in VASP (23 atoms): 522 s on 32 vCPUs (AMD EPYC)."]}